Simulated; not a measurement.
{"reaction": "Al(NHMe)3 → AlH(NHMe)2 + HN=CH2", "what": "β-Hydride elimination from NHMe in tris(methylamido)aluminium, in the gas", "ligands": {"NHMe": "methylamido"}, "about": "Each species is calculated as one uncharged molecule in vacuum, in its lowest form found, whatever its form in a real solid, liquid or vapour. Molecules are chosen to fill series, and some have never been made.", "series": ["β-Hydride elimination from NHMe in M(NHMe)3, in the gas", "β-Hydride elimination from X in AlX3, in the gas", "β-Hydride elimination from NHMe in Al(NHMe)Z2, in the gas"], "method": {"program": "The DFT code, in Gaussian basis sets, with all electrons and scalar relativity (X2C).", "structures": "Shapes, conformers and spins were searched with the learned potential OrbMol-v2. The lowest few of each spin were then relaxed in PBE0-D3(BJ), which also gave the harmonic vibrations. That used x2c-TZVPPall on C and H, and the energies' basis on other atoms.", "energies": "Single points on those structures, each with a search for lower electronic states, in x2c-TZVPPall (quadruple zeta from K on) with added diffuse functions, and with no counterpoise correction. Open shells are unrestricted, and so is a singlet where that lowers it. Each species has the spin that is lowest in ωB97M-V, which is the main method. ωB97M(2) is a double hybrid.", "CCSD(T)": "On restricted Hartree–Fock orbitals, in x2c-TZVPPall, plus MP2's change on going to x2c-QZVPPall with added diffuse functions. Hf to Hg instead have cc-pwCVTZ-PP and cc-pwCVQZ-PP, with core potentials. The valence is correlated, with any shells just under it, and the rest is frozen. It isn't extrapolated to a complete basis.", "thermal_terms": "An ideal gas at 1 bar, of rigid rotors with PBE0-D3(BJ)'s unscaled harmonic vibrations. The entropy of modes under about 100 cm⁻¹ is damped by Grimme's formula. Only one conformer counts, so entropies and free energies of floppy molecules are rough. All the methods share these terms, and the spin–orbit shift.", "charges_and_bond_orders": "Intrinsic charges and spin populations come from the DFT code's own form of intrinsic atomic orbitals, and bond orders are Wiberg–Mayer indices in similar orbitals.", "spin_orbit_coupling": "Only degenerate radicals' first-order lowering is counted, from their PBE0 orbitals, or for a free atom from the DFT code's built-in PBE atom."}, "check_against_measurements": "This kind of step is unchecked, as the check had no such case. On 16 measured enthalpies of reductive elimination (of H2, CH4, SiH4 or a halogen, mostly from groups 13 and 14), ωB97M-V is off by a mean of 11 kJ/mol (3.7%), and passes the marks that were set beforehand.", "check_of_the_search": "Of 139 random reactions that were searched again, with 2.5 times the effort and other random starts, 0 of 263 species and 2 of 32 saddles came out over 4 kJ/mol lower. The largest fall in a barrier was 41 kJ/mol (13%). The reaction enthalpies moved by a mean of 0.1 kJ/mol (0.04%). That leaves out 1 whose repeat hadn't ended.", "products_less_reactants": {"enthalpy_at_298_K_kJ_per_mol": {"ωB97M-V": 177.4, "PBE0-D3(BJ)": 188.0, "r²SCAN-D4": 184.7, "ωB97M(2)": 175.8, "CCSD(T)": 174.3}, "agreement": "The 5 values agree on its sign. They span 14 kJ/mol, or 8% of ωB97M-V's.", "its_parts_kJ_per_mol": {"ωB97M-V electronic energy": 195.4, "spin–orbit shift": 0.0, "PBE0-D3(BJ) zero-point energy": -19.1, "heating to 298 K": 1.2}, "PBE0-D3(BJ)_entropy_at_298_K_J_per_mol_K": 159, "ωB97M-V_Gibbs_energy_at_1_bar_kJ_per_mol": {"298 K": 130, "500 K": 96, "700 K": 63}, "D3(BJ)_dispersion's_part_of_PBE0's_value_kJ_per_mol": 8.1}, "barrier": {"path": "One step, in the reactant's spin, in which a hydrogen moves from the ligand's β carbon to the centre, through a four-membered ring. No other mechanism was searched, and one may be faster.", "search": "It's the lowest found in 32 tries with the learned potential OrbMol-v2, refined in PBE0-D3(BJ). Only the potential's own saddle, which lies close by, was followed downhill to both sides.", "check_against_measurements": "This reaction counts as unchecked, as the check had too few cases like it. A check on 9 measured activation energies (of β-hydride elimination from alkyls of B, Al and Ga, and of the decay of SiH4, Si2H6 and GeH4) missed its marks, as only 5 gave a saddle in PBE0. With ωB97M-V added for such saddles, 9 of the same cases give one, and ωB97M-V is off by a mean of 10 kJ/mol (6.3%), and most on Si2H6, whose saddle lies under its products. Its changes between like molecules are 83% off, and too few are clear for a verdict.", "from_the_separate_reactants_to_the_saddle_without_tunnelling": {"enthalpy_at_298_K_kJ_per_mol": {"ωB97M-V": 189.5, "PBE0-D3(BJ)": 185.0, "r²SCAN-D4": 175.0, "ωB97M(2)": 193.2, "CCSD(T)": 193.3}, "agreement": "The 5 values agree on its sign. They span 18 kJ/mol, or 10% of ωB97M-V's.", "its_parts_kJ_per_mol": {"ωB97M-V electronic energy": 205.1, "spin–orbit shift": 0.0, "PBE0-D3(BJ) zero-point energy": -13.6, "heating to 298 K": -2.0}, "PBE0-D3(BJ)_entropy_at_298_K_J_per_mol_K": -6, "ωB97M-V_Gibbs_energy_at_1_bar_kJ_per_mol": {"298 K": 191, "500 K": 192, "700 K": 194}, "D3(BJ)_dispersion's_part_of_PBE0's_value_kJ_per_mol": -1.8}, "saddle_in_PBE0-D3(BJ)": {"imaginary_wavenumber_cm⁻¹": 404, "breaking": [{"bond": "C–H", "length_Å": 1.925, "order": 0.2}, {"bond": "Al–N", "length_Å": 2.012, "order": 0.4}], "forming": [{"bond": "Al–H", "length_Å": 1.687, "order": 0.55}], "moving_hydrogen's_intrinsic_charge_e": -0.25, "centre's_intrinsic_charge_e": 1.1, "atoms_Å": "Al 0.000 0.000 0.000; C 0.076 -0.772 2.788; N -0.394 -0.975 1.438; H -0.716 -0.459 3.482; H 0.545 -1.670 3.209; H 0.837 0.012 2.805; H -1.047 -1.738 1.364; C 2.704 -0.728 -0.699; N 1.663 0.268 -0.588; H 2.360 -1.673 -0.270; H 2.999 -0.935 -1.736; H 3.612 -0.450 -0.150; H 1.961 1.179 -0.894; C -1.864 0.292 -1.364; N -1.108 -0.767 -1.493; H -0.810 1.458 -0.253; H -2.025 1.023 -2.155; H -2.557 0.333 -0.530; H -0.574 -0.746 -2.355"}}, "rates": {"method": "Transition-state theory for this one path, with no tunnelling or recrossing. It's capped where the step or its reverse would outrun the collisions of hard spheres 5 Å across. It's the forward rate alone, in the high-pressure limit, so a small molecule at a reactor's pressure can be far slower, and a surface far faster. The rates aren't checked against measurements, and an error of 10 kJ/mol changes one 8-fold at 300 °C. The methods share their entropies, whose error can be tenfold too, and isn't in the spread.", "200 °C": {"log10_of_the_rate_per_s": {"ωB97M-V": -8.2, "PBE0-D3(BJ)": -7.7, "r²SCAN-D4": -6.6, "ωB97M(2)": -8.6, "CCSD(T)": -8.7}, "spread_across_methods_in_powers_of_ten": 2.0, "in_ωB97M-V": {"set_by": "the saddle", "ΔH_kJ_per_mol": 189, "log10_of_the_prefactor_of_exp(−ΔH/RT)_per_s": 12.6}}, "300 °C": {"log10_of_the_rate_per_s": {"ωB97M-V": -4.5, "PBE0-D3(BJ)": -4.1, "r²SCAN-D4": -3.2, "ωB97M(2)": -4.8, "CCSD(T)": -4.8}, "spread_across_methods_in_powers_of_ten": 1.7, "in_ωB97M-V": {"set_by": "the saddle", "ΔH_kJ_per_mol": 189, "log10_of_the_prefactor_of_exp(−ΔH/RT)_per_s": 12.7}}, "400 °C": {"log10_of_the_rate_per_s": {"ωB97M-V": -1.9, "PBE0-D3(BJ)": -1.5, "r²SCAN-D4": -0.7, "ωB97M(2)": -2.2, "CCSD(T)": -2.2}, "spread_across_methods_in_powers_of_ten": 1.4, "in_ωB97M-V": {"set_by": "the saddle", "ΔH_kJ_per_mol": 188, "log10_of_the_prefactor_of_exp(−ΔH/RT)_per_s": 12.8}}}, "species": [{"species": "Al(NHMe)3", "name": "tris(methylamido)aluminium", "formula": "C3H12AlN3", "spin": "singlet", "starts_relaxed": {"by the learned potential": 32, "by DFT, until clearly higher": 2}, "in_PBE0-D3(BJ)": {"bonds_to_the_centre": [{"ligand": "NHMe", "count": 3, "distances_Å": {"Al–N": 1.773}, "bond_order": 0.87, "relaxed_force_constant_N_per_m": 381, "ligand's_intrinsic_charge_e": -0.41}], "angles_degrees": {"N–Al–N": [120]}, "centre's_charge_e": {"intrinsic": 1.25, "Bader": 2.44}, "dipole_moment_D": 0.16, "highest_filled_level_eV": -6.18, "orbital_gap_eV": 5.83, "zero_point_energy_kJ_per_mol": 427.6, "entropy_at_298_K_J_per_mol_K": 433, "strongest_harmonic_infrared_bands_[cm⁻¹,km/mol]": [[435, 237], [789, 235], [1160, 350], [1404, 154], [2997, 347]], "atoms_Å": "Al 0.000 0.000 0.000; C -0.008 -0.740 2.797; N -0.672 -0.621 1.518; H -0.537 -0.207 3.596; H 0.115 -1.781 3.119; H 0.992 -0.304 2.741; H -1.614 -0.977 1.550; C 2.431 1.011 -1.198; N 1.739 0.320 -0.133; H 1.711 1.403 -1.921; H 3.009 1.869 -0.836; H 3.118 0.360 -1.753; H 2.375 -0.020 0.570; C -2.513 0.318 -1.398; N -1.067 0.315 -1.380; H -2.927 1.268 -1.754; H -2.934 -0.480 -2.022; H -2.900 0.169 -0.387; H -0.680 0.490 -2.293"}}, {"species": "AlH(NHMe)2", "name": "hydridobis(methylamido)aluminium", "formula": "C2H9AlN2", "spin": "singlet", "starts_relaxed": {"by the learned potential": 32, "by DFT, until clearly higher": 3}, "in_PBE0-D3(BJ)": {"bonds_to_the_centre": [{"ligand": "H", "count": 1, "distances_Å": {"Al–H": 1.579}, "bond_order": 0.91, "relaxed_force_constant_N_per_m": 215, "ligand's_intrinsic_charge_e": -0.24}, {"ligand": "NHMe", "count": 2, "distances_Å": {"Al–N": 1.771}, "bond_order": 0.92, "relaxed_force_constant_N_per_m": 386, "ligand's_intrinsic_charge_e": -0.4}], "angles_degrees": {"H–Al–N": [120], "N–Al–N": [120]}, "centre's_charge_e": {"intrinsic": 1.04, "Bader": 2.36}, "dipole_moment_D": 1.05, "highest_filled_level_eV": -6.31, "orbital_gap_eV": 6.04, "zero_point_energy_kJ_per_mol": 303.3, "entropy_at_298_K_J_per_mol_K": 365, "strongest_harmonic_infrared_bands_[cm⁻¹,km/mol]": [[474, 189], [796, 178], [1157, 219], [1942, 158], [3003, 206]], "atoms_Å": "Al 0.000 0.000 0.000; H 0.491 0.351 1.459; C 0.836 0.003 -2.786; N 1.079 0.248 -1.382; H -0.177 -0.379 -2.932; H 0.923 0.911 -3.393; H 1.519 -0.744 -3.207; H 2.006 0.609 -1.217; C -2.623 -0.889 0.776; N -1.632 -0.641 -0.249; H -2.217 -0.627 1.756; H -3.532 -0.293 0.636; H -2.922 -1.943 0.826; H -1.975 -0.873 -1.167"}}, {"species": "HN=CH2", "name": "methanimine", "formula": "CH3N", "smiles": "C=N", "spin": "singlet"}], "run_times": ["search over shapes, conformers and spins, with the learned potential OrbMol-v2, 3 runs (5 to 19 atoms): 16 to 129 s each on 4 vCPUs (AMD EPYC).", "PBE0-D3(BJ) relaxations and vibrations, in the DFT code (19 atoms): 167 s on 8 vCPUs (AMD EPYC).", "single points in four functionals, with PBE0's charges and bond orders, in the DFT code, 2 runs (19 atoms): 77 to 90 s each on 8 vCPUs (AMD EPYC).", "PBE0-D3(BJ) relaxations and vibrations, in the DFT code, 2 runs (5 to 14 atoms): 31 to 197 s each on 4 vCPUs (AMD EPYC).", "single points in four functionals, with PBE0's charges and bond orders, in the DFT code, 2 runs (5 to 14 atoms): 21 to 75 s each on 4 vCPUs (AMD EPYC).", "CCSD(T) in a triple-zeta basis, and MP2 in a quadruple-zeta one, in the DFT code, 3 runs (14 to 19 atoms): 52 to 261 s each on 16 vCPUs (AMD EPYC).", "CCSD(T) in a triple-zeta basis, and MP2 in a quadruple-zeta one, in the DFT code (5 atoms): 10 s on 4 vCPUs (AMD EPYC).", "search for the saddle point, with the learned potential OrbMol-v2 (19 atoms): 513 s on 4 vCPUs (AMD EPYC).", "PBE0-D3(BJ) saddle search and vibrations, in the DFT code (19 atoms): 101 s on 8 vCPUs (AMD EPYC)."]}